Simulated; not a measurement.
{"formula": "GaAl3O6", "space_group": "R-3", "property": "point defect", "of": {"defect": "N on O's site", "site": ["O", "18f", 0.0115, 0.7051, 0.3746]}, "method": {"name": "r²SCAN supercell at one k-point, searched from several starting structures in PBEsol, relaxed in VASP, given its energies by single points in our DFT code, corrected for its size, and set against HSE06's band edges", "program": "VASP 6.6.1 for the supercells' structures, with our DFT code for their energies, our DFT code for the band edges and the permittivity, and pydefect 0.10.1 for the correction", "known_error": "Twenty-four acceptors' levels were 0.26 eV from measured ones on average, and mostly too deep; formation energies were 0.5 eV off for Schottky and Frenkel pairs, nearly all in halides, and a like calculation of neutral oxygen vacancies was 0.8 eV off. All those tests but the oxygen vacancies' had VASP's energies for the supercells, and not our DFT code's. The cells weren't relaxed again in our DFT code, which would usually change the energies only slightly. A capture's relaxation and emission peak are more sensitive to that."}, "notes": ["The remaining notes are on the crystal's structure and ground state.", "The gap in r²SCAN is typically 20 to 30% too narrow, by our tests."], "structure": {"cell": {"a": 4.816, "c": 26.233}, "sites": [["Ga", "6c", 0, 0, 0.0722], ["Al", "6c", 0, 0, 0.1751], ["Al", "6c", 0, 0, 0.3246], ["Al", "6c", 0, 0, 0.4272], ["O", "18f", 0.0011, 0.3114, 0.1259], ["O", "18f", 0.0115, 0.7051, 0.3746]], "relaxed_in": "r²SCAN", "starting_structure": "an ordered model of a disordered alloy, made by putting other elements into a structure from the Materials Project or the Crystallography Open Database and relaxing it with the learned potential PET-OMat"}, "values": {"host_band_gap_eV": 6.88, "stable_charges": [3, 2, 0, -1], "further_charges_may_be_stable": true, "transition_levels": [{"charges": "+3/+2", "above_valence_band_eV": null, "below_conduction_band_eV": null}, {"charges": "+2/0", "above_valence_band_eV": 1.35, "below_conduction_band_eV": 5.54}, {"charges": "0/-1", "above_valence_band_eV": 2.77, "below_conduction_band_eV": 4.12}], "formation_energy_with_fermi_level_at_valence_band_top_eV": {"+3": null, "+2": 0.52, "+1": null, "0": 3.21, "-1": 5.97}, "formation_energy_with_fermi_level_in_mid_gap_eV": 2.53, "growth_for_these_energies": {"favours_the_defect": "most", "chemical_potentials_from_elements_at_0_K_eV": {"N": -1.03, "O": -3.29}, "in_equilibrium_with": ["the phases into which the crystal would decompose, in its place", "N₂ gas at 1000 K and 1 bar", "solid Al₂O₃ from the Materials Project", "solid GaN from the Materials Project"]}, "unpaired_electrons": {"+3": null, "+2": 1, "0": 1, "-1": 0}, "capture_of_a_carrier": {"charge_before": 0, "captures": "electron", "zero_phonon_line_eV": 4.12, "relaxation_energy_eV": null, "mean_phonon_energy_meV": null, "huang_rhys_factor": null, "classical_barrier_to_nonradiative_capture_eV": null, "emission_peak_if_radiative_eV": null, "emission_width_at_300_K_eV": null}}, "ground_state": {"method": "r²SCAN", "program": "our DFT code", "energy_above_hull_meV_per_atom": 13, "magnetic_order": "none"}, "notes_on_the_results": {"notes": ["Charges from +3 to −1 were calculated, in a supercell of 80 atoms whose images lie 9.6 Å apart. There, at one mean-value k-point, away from Γ, VASP relaxed 15 defect structures with PBEsol, and then, with r²SCAN, the best at each charge that the defect held. A relaxation stops, often at its first step in the second functional, once it is predicted to gain under 4 meV more in the first or 8 meV in the second, and that gain is counted. One that runs out of steps may have up to 50 meV left. The size correction (after Kumagai and Oba) uses a static permittivity of 10.0 to 12.8 by axis. Of two sites it is on the one that is lowest at a charge of −1, by 0.18 eV in PBEsol. Its other charges were started only there, and on another site its levels may differ.", "Aligned by the mean electrostatic potential, HSE06's valence-band top lies 0.87 eV below r²SCAN's, and its conduction-band bottom 0.18 eV above r²SCAN's, whose gap is 5.83 eV with the supercell's settings. Unless it is said below, a deep level stays put while those edges move, so its depth changes by that edge's shift.", "The formation energies and levels are from single points in our DFT code with r²SCAN, at the same k-point, on the structures that VASP relaxed: the perfect cell's and the defect's at charges of +3, +2, +1, 0 and −1. The elements' energies are our DFT code's too, as the chemical potentials are. The structures, the spins, the orbitals that decide which states count and the relaxation that follows a capture are VASP's. So are r²SCAN's own gap and band edges above, and the energy by which the perfect crystal traps a carrier, which therefore compares only roughly with the energies here.", "The level (+2/0) takes more than one electron at once, but a charge between may be stable, so a negative U isn't shown.", "At a charge of −1, it has 3 Al at 1.83 to 1.92 Å and 1 Ga at 1.85 Å, where O had 3 Al at 1.86 to 2.00 Å and 1 Ga at 1.91 Å. At a charge of 0, with one unpaired electron and 74% of the atoms' spin on one N, it has 3 Al at 1.89 to 2.03 Å and 1 Ga at 1.90 Å, where O had 3 Al at 1.86 to 2.00 Å and 1 Ga at 1.91 Å. At a charge of +2, with one unpaired electron and 65% of the atoms' spin on one N, it has 1 O at 1.46 Å, 2 Al at 1.95 to 2.09 Å and 1 Ga at 2.10 Å, where O had 3 Al at 1.86 to 2.00 Å and 1 Ga at 1.91 Å, and lies 0.6 Å off the site, and one O atom has moved 0.8 Å towards the defect's site. At a charge of +3, it has 2 O at 1.46 to 1.51 Å and 1 Ga at 2.08 Å, where O had 3 Al at 1.86 to 2.00 Å and 1 Ga at 1.91 Å, and lies 1.2 Å off the site.", "These energies put the crystal 13 meV per atom above its competing phases of other formulas, which is within the functional's error, so it is taken as level with them, which narrows the chemical potentials' range or fixes them.", "At a charge of 0 the defect can capture an electron from the conduction-band bottom, which frees 4.12 eV. The energy that the atoms then give to phonons is too sensitive to the small forces that were left on the initial structure, so it isn't given, and nor is what follows from it. Any error in HSE06's gap passes into these energies. The electron is taken from its band's edge, though by this method it first traps itself in this crystal, by perhaps 0.16 eV, which would lower the zero-phonon line by as much.", "N₂ and O₂ are taken as no richer than at 1000 K and 1 bar, and all else is at 0 K. With the Fermi level near enough to the valence-band top, or less than 0.91 eV below the conduction-band bottom, its energy is below zero, so it would form until it had pushed the Fermi level back.", "The size correction reaches 1.7 eV, so the energy at a charge of +3 is less sure. By this method, the last hole at a charge of +3 is bound hardly more deeply, if at all, than one that traps itself in the perfect crystal, which gains 0.88 eV with its self-interaction avoided. So it may belong or pass to the host, and that charge may not be stable. Only the nearest neighbours are listed, so longer bonds may be left out. HSE06 often makes so wide a gap too narrow, by a few tenths of an eV or, in the widest, by over 2 eV, so levels may lie further from one edge or both than is given, and one just inside the true gap may be missed. The edges' error also passes into the formation energies of charged states, and of those with a shallow or localised carrier.", "With two or more holes, this defect may have a lower structure than the search found, since the atoms around it can then bond or move in more ways than were tried. So the values that this is likeliest to change aren't given, and the others are for the structures that were found."]}, "run_times": {"this_property": ["Our DFT code, r²SCAN single point, 7 runs: from 4 s (20 atoms, 50 k-points) to 89 s (80 atoms, 1 k-point, spin-polarised) on 4 vCPUs, summing to 6.1 min.", "Our DFT code, HSE06 single point with band energies (20 atoms, 32 k-points, bands at 1 k-point): 32 s on 16 vCPUs (AMD EPYC).", "Our DFT code, r²SCAN single point with band energies (20 atoms, 108 k-points, bands at 4 k-points): 10 s on 4 vCPUs (AMD EPYC).", "Our DFT code, r²SCAN DFPT Γ-point phonons, permittivity and Born charges with their ground state (20 atoms, 50 k-points, 50-point k-mesh for the density and further k-points of its own for the field's response): 23 s on 16 vCPUs (AMD EPYC).", "pydefect, finite-size charge corrections, 19 runs: 2 to 3 s each on 4 vCPUs, summing to 39 s.", "Its runs, timed or not, include those on the perfect crystal, and any on an element, but not those behind its hull of competing phases."]}}